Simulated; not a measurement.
{"material": "amorphous SiO₂/largely crystalline HfO₂ with an oxide layer of 50% Na and 50% Nb", "family": "dipole layers between amorphous silica and largely crystalline hafnia", "design": {"dopant": "Na", "codopant": "Nb", "share": 50}, "added_cations_1e14_per_cm2": {"Na": 3.63, "Nb": 3.63}, "method": "Learned potentials made this structure. NEP89 quenched the two films, and PET-MAD relaxed them, and then, with every mass set to 25 u, melted the middle of the stack at 5000 K, held it at 3200 K for 4.5 ps, cooled it to 1400 K in 9 ps and then to 100 K, and relaxed it. r²SCAN at 500 eV (PAW, Γ point, dipole correction) then relaxed it for up to 12 steps, towards 0.12 eV/Å. Atoms tagged 0 stayed where the potentials put them, and those tagged 2 moved as one body. The undoped stacks' and crystalline oxides' values were calculated beforehand in the DFT code, with the same PAW files. A threshold shift is the vacuum step of a blank, which is the same stack with a layer of HfO₂, less this stack's.", "check_against_measurements": "This method missed its check: for six elements, differences between mean shifts were 0.32 V off, where 0.25 was allowed and predicting no change gives 0.44. That supports a large change's direction, and not its size. The other quantities are unchecked. No measured shift was compared for Na. No measured shift was compared for Nb.", "limits": "There is no silicon channel, gate metal or fixed charge, and the layer was put at the interface by hand. The potentials have no explicit long-range electrostatics. PET-MAD's energies favour large dipoles more than r²SCAN's do, so it probably exaggerates differences between layers. The slab's free faces can set its gap. The melt's height is fixed by an assumed volume for each oxide, which the added thickness mostly repeats.", "note": "This is one small glass. Its step scatters from glass to glass by 0.6 to 1.2 V, depending on the layer, so only the mean of many is a prediction. A state's shares are as the DFT code divides it among the atoms, and another division would give other shares.", "zero_of_the_shifts": "The blank only adds HfO₂ to HfO₂, which should shift nothing, yet its vacuum step lies 0.26 ± 0.05 V from that of the stack with no layer, for an unknown cause. So the zero of these shifts is unsure by about that much, and those from the blank were mostly more negative than the measured ones.", "threshold_shift_of_all_cells_V": {"mean": -1.181, "standard_error": 0.086, "cells": 126, "mean_from_the_stack_with_no_layer": -0.92}, "r2SCAN": {"vacuum_step_hafnia_less_silica_eV": -1.475, "slab_gap_eV": 3.456, "highest_filled_state_shares": {"Si": 0.06, "O": 0.93, "Hf": 0.0, "Na": 0.0, "Nb": 0.0}, "lowest_empty_state_shares": {"Si": 0.0, "O": 0.32, "Hf": 0.12, "Na": 0.01, "Nb": 0.56}, "threshold_shift_V": 0.071, "largest_force_left_eV_per_angstrom": 0.089, "dopants": {"Na": {"effective_coordination_number": 3.79, "oxygen_bond_angstrom": 2.409, "share_of_its_oxygens_on_Si": 0.15, "share_of_its_oxygens_on_Hf": 0.62}, "Nb": {"effective_coordination_number": 4.24, "oxygen_bond_angstrom": 1.906, "share_of_its_oxygens_on_Si": 0.16, "share_of_its_oxygens_on_Hf": 0.63}}, "Si_O_Si_bridges": 44, "oxygens_on_one_Si": 7, "O_O_bonds": 0}, "structure_from_the_learned_potentials": {"cell_angstrom": [10.5, 10.5, 29.0], "elements": "Si O Si O O Si Si O Si O O O O Si O Si O O O O Si O Si O O Si Si Si O O O O Si O O Si O O O Si O O O Si O Si O O O O O O O Si Si O O O O O O O Si Si Si O Si O O Si O O O Hf O O O Hf Hf O Hf O O O O O O O O O O Hf O O O Hf O O O Hf O O O O O Hf O O O Hf O Hf O Hf Hf O Hf O O O O O Hf Hf O Hf Hf O O O Hf O Hf Hf O O Hf O O O Hf O Hf Hf Na O Nb O O O O Nb Na O Nb Na O O O O O Na O Nb", "tags": "00001100011011111111101000011110101011010100110101001100111000000000110012211121221212212221111111212211222122122122121112221111221221122122211111111111111111111111", "positions_angstrom": [[4.75, 7.036, 8.667], [2.42, 5.132, 5.921], [0.911, 1.338, 6.186], [9.968, 1.146, 5.417], [8.35, 0.514, 12.047], [7.546, 5.838, 9.313], [4.015, 5.354, 6.299], [6.361, 6.863, 8.877], [9.177, 10.267, 5.85], [9.008, 9.066, 10.61], [5.673, 0.905, 11.959], [8.077, 5.046, 8.02], [2.817, 4.147, 12.557], [4.416, 0.23, 11.15], [7.032, 4.854, 10.458], [9.622, 10.427, 11.157], [3.339, 4.763, 10.142], [8.744, 6.702, 9.942], [4.624, 0.624, 9.563], [1.089, 8.936, 9.864], [1.854, 4.71, 9.457], [4.184, 5.686, 7.908], [3.763, 7.71, 11.447], [8.884, 2.545, 8.132], [4.571, 6.675, 5.511], [6.017, 2.934, 6.274], [1.333, 4.062, 6.515], [7.129, 1.413, 11.425], [7.822, 1.032, 15.91], [10.043, 7.178, 12.151], [4.49, 9.154, 11.573], [9.097, 10.41, 7.49], [1.245, 3.807, 12.266], [2.568, 8.235, 5.53], [5.234, 3.878, 11.944], [8.727, 3.839, 7.159], [0.395, 10.359, 12.147], [7.055, 1.313, 9.79], [7.56, 3.459, 6.069], [8.796, 7.623, 11.291], [10.188, 4.301, 6.521], [7.544, 2.854, 12.021], [1.618, 2.688, 5.68], [0.97, 7.788, 8.883], [1.246, 6.216, 9.111], [1.675, 0.748, 12.597], [4.386, 8.223, 7.607], [2.962, 0.804, 11.606], [6.209, 0.022, 7.526], [9.86, 0.943, 9.944], [0.701, 8.116, 7.348], [10.209, 9.089, 5.33], [0.959, 4.019, 10.65], [3.973, 4.812, 11.651], [6.171, 10.5, 5.896], [0.667, 1.459, 7.786], [0.438, 4.803, 13.217], [5.577, 6.194, 15.1], [3.786, 7.429, 9.86], [5.818, 1.536, 5.434], [7.659, 10.104, 5.32], [1.819, 3.884, 8.036], [4.148, 8.184, 5.984], [5.887, 1.155, 8.636], [1.2, 8.951, 6.044], [4.926, 4.071, 5.881], [9.696, 1.158, 8.376], [5.078, 9.391, 5.395], [1.053, 2.262, 12.761], [6.81, 4.303, 11.969], [1.77, 10.483, 6.056], [5.759, 2.565, 7.845], [3.212, 7.981, 16.241], [4.261, 2.484, 23.256], [0.261, 9.487, 21.667], [6.773, 4.271, 20.05], [4.038, 6.492, 18.243], [5.482, 9.685, 19.477], [6.927, 7.734, 22.153], [0.654, 8.532, 17.262], [4.264, 5.982, 23.255], [3.118, 0.734, 23.678], [1.522, 0.95, 20.007], [5.56, 7.732, 23.625], [6.033, 10.487, 17.724], [0.263, 5.986, 21.667], [5.512, 9.486, 21.669], [2.533, 0.182, 16.694], [0.308, 4.233, 23.622], [8.037, 2.484, 21.864], [8.04, 5.984, 21.862], [2.777, 4.266, 18.311], [6.431, 7.859, 19.953], [4.446, 0.889, 19.941], [2.774, 6.144, 14.308], [5.591, 6.008, 19.436], [6.724, 5.673, 17.898], [4.26, 4.366, 19.701], [8.368, 4.234, 23.675], [0.175, 5.936, 19.544], [5.509, 2.485, 21.669], [3.12, 7.735, 23.677], [3.982, 2.482, 18.037], [1.586, 7.514, 20.023], [0.258, 2.483, 21.664], [9.513, 2.483, 23.252], [3.117, 4.234, 23.68], [3.567, 9.334, 18.823], [5.559, 4.233, 23.625], [9.516, 9.483, 23.256], [7.182, 0.328, 20.034], [9.512, 5.983, 23.252], [0.311, 0.735, 23.624], [1.064, 6.776, 13.281], [1.676, 4.234, 22.151], [2.79, 9.485, 21.865], [2.859, 0.877, 18.552], [5.512, 5.983, 21.668], [9.564, 0.747, 19.124], [9.481, 7.693, 19.449], [1.484, 4.24, 20.009], [8.37, 0.736, 23.68], [4.263, 9.484, 23.254], [6.926, 0.734, 22.154], [8.447, 7.35, 15.398], [8.994, 9.561, 19.917], [9.299, 7.719, 17.215], [1.512, 5.884, 17.982], [2.787, 2.485, 21.866], [2.79, 5.983, 21.865], [5.337, 2.671, 19.551], [5.56, 0.736, 23.626], [1.676, 0.733, 22.15], [2.42, 7.784, 18.202], [10.301, 0.187, 15.505], [8.038, 9.484, 21.871], [1.678, 7.734, 22.151], [8.365, 9.386, 17.922], [8.369, 7.731, 23.679], [0.31, 7.735, 23.623], [6.926, 4.234, 22.151], [6.783, 2.554, 18.164], [8.084, 4.263, 18.364], [0.121, 2.494, 19.397], [4.859, 9.656, 15.89], [7.232, 5.25, 13.175], [3.838, 6.229, 15.731], [7.536, 7.709, 12.303], [9.474, 4.213, 19.814], [1.52, 2.618, 17.964], [3.397, 4.512, 16.387], [7.818, 0.929, 17.655], [9.659, 2.421, 15.309], [2.183, 0.218, 14.045], [7.047, 7.094, 14.12], [2.977, 2.371, 15.474], [4.493, 6.338, 12.013], [2.31, 7.69, 12.076], [9.207, 2.689, 17.65], [0.722, 8.151, 14.645], [9.408, 5.798, 17.774], [8.144, 10.08, 14.19], [6.249, 8.669, 14.395], [1.27, 9.725, 15.538]]}, "structure_after_r2SCAN": {"cell_angstrom": [10.5, 10.5, 29.0], "elements": "Si O Si O O Si Si O Si O O O O Si O Si O O O O Si O Si O O Si Si Si O O O O Si O O Si O O O Si O O O Si O Si O O O O O O O Si Si O O O O O O O Si Si Si O Si O O Si O O O Hf O O O Hf Hf O Hf O O O O O O O O O O Hf O O O Hf O O O Hf O O O O O Hf O O O Hf O Hf O Hf Hf O Hf O O O O O Hf Hf O Hf Hf O O O Hf O Hf Hf O O Hf O O O Hf O Hf Hf Na O Nb O O O O Nb Na O Nb Na O O O O O Na O Nb", "tags": "00001100011011111111101000011110101011010100110101001100111000000000110012211121221212212221111111212211222122122122121112221111221221122122211111111111111111111111", "positions_angstrom": [[4.75, 7.036, 8.667], [2.42, 5.132, 5.921], [0.911, 1.338, 6.186], [9.968, 1.146, 5.417], [8.294, 0.518, 12.04], [7.516, 5.806, 9.317], [4.015, 5.354, 6.299], [6.361, 6.863, 8.877], [9.177, 10.267, 5.85], [8.912, 9.083, 10.561], [5.607, 0.866, 11.942], [8.077, 5.046, 8.02], [2.692, 4.207, 12.559], [4.334, 0.239, 11.114], [6.951, 4.802, 10.426], [9.552, 10.423, 11.136], [3.279, 4.789, 10.15], [8.692, 6.664, 9.989], [4.602, 0.623, 9.537], [1.079, 8.948, 9.85], [1.811, 4.707, 9.448], [4.184, 5.686, 7.908], [3.637, 7.705, 11.422], [8.884, 2.545, 8.132], [4.571, 6.675, 5.511], [6.017, 2.934, 6.274], [1.333, 4.062, 6.515], [7.06, 1.405, 11.432], [7.511, 1.012, 15.817], [9.79, 7.292, 12.262], [4.298, 9.174, 11.569], [9.097, 10.41, 7.49], [1.145, 3.801, 12.228], [2.568, 8.235, 5.53], [5.12, 3.885, 11.926], [8.727, 3.839, 7.159], [0.342, 10.348, 12.1], [7.034, 1.321, 9.799], [7.56, 3.459, 6.069], [8.617, 7.663, 11.274], [10.188, 4.301, 6.521], [7.425, 2.847, 12.059], [1.618, 2.688, 5.68], [0.97, 7.788, 8.883], [1.204, 6.211, 9.109], [1.612, 0.75, 12.542], [4.386, 8.223, 7.607], [2.896, 0.868, 11.554], [6.209, 0.022, 7.526], [9.829, 0.95, 9.944], [0.701, 8.116, 7.348], [10.209, 9.089, 5.33], [0.898, 3.992, 10.607], [3.874, 4.844, 11.669], [6.171, 10.5, 5.896], [0.667, 1.459, 7.786], [0.265, 4.789, 13.12], [5.321, 6.246, 15.026], [3.768, 7.416, 9.845], [5.818, 1.536, 5.434], [7.659, 10.104, 5.32], [1.819, 3.884, 8.036], [4.148, 8.184, 5.984], [5.887, 1.155, 8.636], [1.2, 8.951, 6.044], [4.926, 4.071, 5.881], [9.696, 1.158, 8.376], [5.078, 9.391, 5.395], [0.992, 2.26, 12.737], [6.698, 4.297, 11.949], [1.77, 10.483, 6.056], [5.759, 2.565, 7.845], [2.897, 8.051, 16.171], [3.807, 2.525, 23.131], [-0.194, 9.528, 21.543], [6.339, 4.314, 19.924], [3.607, 6.515, 18.106], [5.061, 9.71, 19.343], [6.472, 7.775, 22.028], [0.276, 8.623, 17.161], [3.809, 6.023, 23.13], [2.663, 0.775, 23.553], [1.063, 0.992, 19.889], [5.106, 7.773, 23.501], [5.611, 10.524, 17.59], [-0.192, 6.027, 21.543], [5.057, 9.527, 21.545], [2.164, 0.227, 16.62], [-0.146, 4.274, 23.498], [7.582, 2.525, 21.74], [7.585, 6.025, 21.738], [2.344, 4.301, 18.184], [5.991, 7.885, 19.824], [4.032, 0.918, 19.823], [2.562, 6.185, 14.307], [5.148, 6.033, 19.315], [6.223, 5.66, 17.756], [3.819, 4.399, 19.579], [7.913, 4.275, 23.551], [-0.26, 5.982, 19.414], [5.054, 2.526, 21.544], [2.665, 7.776, 23.552], [3.549, 2.504, 17.932], [1.169, 7.541, 19.903], [-0.197, 2.524, 21.54], [9.058, 2.524, 23.128], [2.662, 4.276, 23.556], [3.143, 9.355, 18.756], [5.104, 4.274, 23.5], [9.061, 9.524, 23.131], [6.742, 0.367, 19.917], [9.058, 6.024, 23.128], [-0.144, 0.776, 23.5], [0.885, 6.75, 13.215], [1.222, 4.275, 22.027], [2.335, 9.526, 21.741], [2.44, 0.896, 18.476], [5.057, 6.024, 21.543], [9.118, 0.802, 19.0], [9.092, 7.761, 19.342], [1.039, 4.28, 19.886], [7.915, 0.777, 23.555], [3.809, 9.525, 23.13], [6.472, 0.775, 22.03], [8.106, 7.549, 15.268], [8.579, 9.609, 19.814], [8.927, 7.811, 17.097], [1.072, 5.928, 17.847], [2.332, 2.526, 21.742], [2.336, 6.024, 21.741], [4.907, 2.707, 19.42], [5.105, 0.777, 23.502], [1.221, 0.774, 22.026], [1.999, 7.83, 18.08], [10.045, 0.186, 15.225], [7.584, 9.525, 21.747], [1.223, 7.775, 22.027], [7.946, 9.429, 17.828], [7.914, 7.772, 23.554], [-0.144, 7.776, 23.499], [6.471, 4.275, 22.027], [6.354, 2.591, 18.035], [7.65, 4.314, 18.227], [-0.311, 2.552, 19.263], [4.486, 9.743, 15.671], [7.072, 5.289, 13.135], [3.607, 6.284, 15.742], [7.261, 7.751, 12.15], [9.029, 4.268, 19.683], [1.085, 2.664, 17.836], [3.09, 4.549, 16.319], [7.402, 0.966, 17.558], [9.374, 2.397, 15.278], [2.105, 0.169, 13.979], [6.732, 7.164, 13.98], [2.772, 2.402, 15.498], [4.4, 6.368, 12.043], [2.151, 7.573, 11.967], [8.786, 2.749, 17.535], [0.542, 8.107, 14.594], [8.934, 5.887, 17.661], [7.94, 10.027, 14.142], [5.868, 8.706, 14.184], [1.021, 9.737, 15.387]]}, "run_times": ["melt and quench of 2 cells with the learned potential PET-MAD, 64 runs (164 atoms): 2,143 to 8,063 s each on 4 vCPUs (AMD EPYC, Intel Xeon).", "r²SCAN relaxation, 127 runs (164 atoms): 98 to 1,112 s each on 16 vCPUs (AMD EPYC, Intel Xeon).", "HSE06 single point, 3 runs (164 atoms): 463 to 929 s each on 16 vCPUs (AMD EPYC, Intel Xeon)."]}